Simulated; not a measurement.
{"material": "amorphous Ni₅₀Si₃₂Co₁₈", "nominal_atomic_percent": {"Co": 18.0, "Ni": 50.0, "Si": 32.0}, "how_its_cells_were_made": "The learned potential PET-OMat-S 1.0 cooled 6 melts of about 100 atoms (starting temperature 1800 to 2000 K) at 20 to 58 K/ps, with its pressure corrected to DFT's, to 45% of their starting temperature, and then to 300 K in a few ps. VASP, in r²SCAN at one k-point, with collinear spin from a ferromagnetic start, then relaxed each glass's atoms and volume at 0 K. So fast a quench leaves more disorder than a real glass has, and the composition may really crystallise or unmix.", "cell": "Number 4 of 6. One cell's values scatter about the glass's.", "atoms_in_the_cell": {"Co": 18, "Ni": 50, "Si": 32}, "structure": {"method": "A learned potential's quench, relaxed in r²SCAN by VASP.", "cubic_cell_side_angstrom": 10.326, "positions_angstrom": {"Co": [[3.18, 9.56, 4.06], [3.09, 7.75, 2.18], [2.27, 6.53, 8.03], [5.73, 8.88, 8.95], [5.53, 4.59, 6.61], [3.37, 2.53, 9.3], [2.86, 4.23, 1.04], [0.78, 5.41, 0.65], [1.65, 5.9, 5.7], [0.48, 7.4, 2.03], [2.66, 9.15, 0.21], [5.55, 7.42, 2.66], [8.5, 2.31, 9.95], [8.6, 0.32, 5.3], [9.62, 3.62, 1.48], [0.01, 9.13, 0.61], [6.06, 2.26, 9.43], [10.16, 6.99, 4.55]], "Ni": [[6.9, 6.9, 0.06], [8.24, 8.88, 9.81], [6.75, 9.33, 6.5], [4.66, 2.38, 7.2], [8.38, 0.28, 1.57], [4.95, 1.07, 3.82], [2.91, 2.32, 5.43], [5.76, 3.48, 2.6], [7.21, 9.13, 3.56], [3.39, 2.95, 3.06], [8.06, 4.12, 3.57], [7.85, 0.93, 7.86], [5.1, 6.45, 8.51], [8.68, 6.63, 6.61], [9.45, 2.92, 7.61], [0.39, 1.76, 5.47], [7.14, 4.26, 0.25], [1.91, 5.74, 3.14], [2.64, 8.37, 6.32], [1.57, 1.14, 3.55], [3.34, 0.08, 8.14], [5.04, 5.37, 0.58], [6.01, 1.21, 1.63], [3.47, 4.66, 4.82], [9.3, 6.78, 9.19], [2.84, 1.2, 1.36], [7.48, 5.16, 8.26], [0.27, 5.12, 7.89], [9.77, 0.48, 9.37], [0.78, 2.95, 9.93], [1.64, 1.89, 7.67], [2.97, 6.51, 0.07], [0.42, 9.33, 5.55], [9.82, 9.45, 3.25], [9.68, 4.7, 5.43], [0.27, 1.1, 1.29], [4.46, 0.18, 5.97], [6.53, 1.54, 5.8], [6.35, 9.16, 1.17], [7.87, 6.65, 3.79], [3.14, 4.26, 7.3], [1.16, 3.7, 4.08], [3.87, 7.08, 4.45], [8.79, 6.01, 1.31], [6.14, 6.98, 6.03], [9.08, 8.91, 7.49], [5.74, 5.32, 4.19], [9.38, 1.87, 3.36], [4.59, 0.38, 10.21], [1.18, 9.19, 8.31]], "Si": [[1.19, 3.69, 6.36], [6.75, 5.51, 2.12], [7.23, 1.04, 3.61], [1.33, 2.91, 2.02], [5.07, 3.09, 4.9], [0.45, 7.38, 7.0], [1.62, 9.63, 2.26], [1.75, 7.87, 4.1], [1.04, 7.45, 9.86], [2.2, 4.6, 9.25], [7.05, 3.04, 7.51], [5.28, 8.8, 4.73], [7.46, 5.04, 5.66], [8.55, 8.4, 5.21], [9.27, 4.52, 9.67], [3.55, 8.23, 8.57], [4.76, 7.77, 0.41], [8.4, 8.19, 1.76], [1.72, 0.78, 9.72], [7.24, 7.52, 8.11], [5.58, 0.51, 7.92], [10.01, 5.24, 3.08], [3.95, 6.29, 6.51], [10.07, 0.59, 7.19], [7.05, 0.36, 10.0], [8.57, 2.64, 5.39], [7.74, 2.6, 1.8], [5.12, 4.2, 8.86], [2.22, 0.29, 6.03], [4.05, 5.49, 2.63], [4.57, 2.75, 0.85], [4.33, 9.77, 2.09]]}}, "density": {"method": "The volume that VASP's r²SCAN gave after the learned potential's quench.", "known_error": "Against 31 measured amorphous metals it was 3% high on average, and its root-mean-square error in a change was 9%.", "g_per_cm3": 7.38}}